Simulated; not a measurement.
{"material": "amorphous In₇₈Ga₁₇Sn₅ oxide", "family": "amorphous oxide semiconductors", "design": {"base": "In", "second": "Sn", "second_percent": 5, "third": "Ga", "third_percent": 17, "fourth": null, "fourth_percent": 0}, "nominal_atomic_percent": {"Ga": 6.73, "In": 30.89, "O": 60.4, "Sn": 1.98}, "method": "One cell of this glass, which learned potentials quenched from the melt and DFT then relaxed. One cell's values scatter about the glass's. Springs kept the hot anions from pairing. So fast a quench leaves more disorder than a real glass has, and the composition may really crystallise or unmix. VASP then calculated the cells in r²SCAN+rVV10 at one k-point, without spin. A cell counts as relaxed if no force is over 0.15 eV/Å. A learned potential proposes how the ions follow a strain or a field, and directions in which it slides are pinned. That can leave one cell's modulus a fifth too high. The moduli are Voigt's averages, an upper bound. Neighbours are counted within 1.32 times the cation's usual distance to its three nearest anions, and their means are over the cations. The mean bond length averages each kind of bond's median. The formation energy is from the elements' crystals and molecules, whose runs had their own cutoff and k-meshes, with no correction. The electrons' responses are plain r²SCAN's. The spectrum is of independent electrons on a finer mesh, with the empty bands raised by HSE06's shift. Tauc's line is fitted where α is 30,000 to 200,000 per cm, and no gap is given where it ends well below the cells' lowest transitions. The index is at 633 nm, from ε∞ in a finite field, with that spectrum's dispersion.", "check_against_measurements": {"summary": "Against measurements on dense films and bulk glasses of oxides and oxynitrides, this method's mean error, and its root-mean-square error in a change, were: density 1% low and 5% (45 cases); Young's modulus 18% low and 21% (29 cases); index 1% high and 3% (34 cases); dielectric constant κ 3% low and 37% (76 cases); Tauc gap 13% low and 23% (31 cases, and 1 with no value). Over amorphous materials of all sorts, they were 1% high and 2% for 50 bond lengths, and 1% high and 13% for 53 coordination numbers. No formation energy or thermal conductivity was compared.", "properties": {"density": {"bar": "met", "least_change_taken_as_resolved": "12%"}, "Young's modulus": {"bar": "missed, with an error in a change of 21% (23% among films), against a bar of 11% and 64% for predicting no change", "least_change_taken_as_resolved": "26%"}, "refractive index": {"bar": "missed, with an error in a change of 4.1% among films, against a bar of 3.5% and 19% for predicting no change", "least_change_taken_as_resolved": "7%"}, "dielectric constant κ": {"bar": "missed, with an error in a change of 37% (45% among films), against a bar of 15% and 90% for predicting no change", "least_change_taken_as_resolved": "57%"}, "mean bond length": {"bar": "missed, with an error in a change of 2.7% among films, against a bar of 2% and 22% for predicting no change", "least_change_taken_as_resolved": "4%"}, "mean coordination number": {"bar": "missed, with an error in a change of 13% (15% among films), against a bar of 10% and 69% for predicting no change", "least_change_taken_as_resolved": "17%"}}}, "atoms_in_the_cell": {"Ga": 7, "In": 31, "O": 61, "Sn": 2}, "density_g_per_cm3": 6.638, "youngs_modulus_gpa": 115.935, "mean_coordination": 5.55, "mean_bond_length_angstrom": 2.124, "formation_energy_ev_per_atom": -1.798, "bulk_modulus_gpa": 116.067, "shear_modulus_gpa": 43.47, "failures": [], "structure_from_the_learned_potential": {"cubic_cell_side_angstrom": 10.976, "positions_angstrom": {"Ga": [[10.191, 3.375, 2.522], [8.321, 0.089, 6.851], [5.879, 8.059, 2.676], [2.627, 10.69, 10.647], [2.698, 9.706, 7.832], [9.172, 1.11, 4.345], [4.699, 5.22, 6.066]], "In": [[2.565, 1.108, 5.36], [4.938, 8.511, 10.48], [0.13, 0.535, 8.903], [8.511, 8.766, 9.138], [4.177, 4.82, 2.208], [1.935, 1.797, 1.611], [9.552, 2.784, 10.474], [7.51, 0.871, 1.827], [8.676, 9.04, 3.643], [5.798, 0.403, 9.152], [2.553, 7.25, 1.791], [10.584, 3.255, 6.278], [1.377, 4.692, 0.404], [10.368, 10.153, 1.072], [9.622, 5.352, 8.629], [5.851, 2.915, 4.469], [0.192, 6.426, 3.695], [6.836, 5.597, 10.15], [0.879, 7.801, 9.747], [4.863, 2.476, 0.225], [7.51, 3.082, 7.45], [3.157, 10.218, 2.51], [2.562, 2.514, 8.407], [2.181, 4.127, 4.54], [2.969, 8.453, 5.012], [7.585, 4.524, 2.415], [9.537, 6.719, 0.758], [5.984, 8.33, 7.259], [5.884, 10.662, 4.566], [1.831, 6.305, 7.047], [10.308, 8.581, 6.516]], "O": [[10.569, 2.574, 8.387], [6.785, 10.124, 6.314], [9.87, 8.312, 2.154], [9.662, 10.147, 7.895], [0.302, 2.955, 1.124], [1.782, 1.332, 10.067], [9.771, 0.685, 10.584], [2.071, 4.309, 9.438], [3.149, 3.392, 1.047], [1.431, 9.756, 9.33], [8.924, 4.735, 6.732], [9.693, 7.327, 4.911], [3.201, 6.428, 5.493], [4.1, 9.122, 6.738], [7.588, 5.96, 1.056], [9.392, 0.233, 2.614], [3.195, 8.965, 0.715], [7.201, 7.553, 3.958], [3.999, 10.117, 9.389], [9.345, 10.329, 5.212], [2.129, 0.473, 7.366], [10.934, 6.865, 8.026], [4.463, 1.985, 9.144], [4.255, 4.313, 4.412], [0.756, 6.792, 0.59], [4.601, 9.172, 3.675], [1.769, 2.877, 6.35], [8.912, 1.783, 6.169], [4.5, 6.775, 2.679], [5.361, 6.877, 9.183], [6.553, 9.368, 9.08], [7.321, 1.47, 3.914], [2.646, 7.16, 8.843], [8.034, 3.934, 9.306], [1.351, 10.728, 1.308], [6.058, 6.457, 6.325], [6.316, 8.337, 0.927], [10.05, 8.718, 10.508], [9.843, 5.211, 2.587], [7.407, 4.65, 4.419], [5.769, 3.408, 2.217], [7.441, 1.123, 8.168], [1.811, 5.203, 2.689], [5.231, 4.367, 10.278], [8.246, 7.802, 7.066], [6.941, 10.014, 2.878], [3.738, 0.664, 1.064], [1.435, 8.595, 6.63], [3.573, 4.844, 7.498], [10.294, 4.821, 10.536], [4.606, 1.241, 4.815], [8.616, 2.855, 1.559], [10.297, 2.611, 4.166], [3.328, 5.941, 0.379], [2.101, 2.252, 3.63], [8.487, 6.77, 9.696], [0.611, 5.174, 5.503], [5.839, 3.619, 6.447], [6.465, 1.132, 0.107], [1.577, 7.953, 3.45], [2.243, 10.359, 4.34]], "Sn": [[7.915, 6.305, 5.5], [3.763, 5.502, 9.416]]}}, "structure_relaxed_by_dft": {"cubic_cell_side_angstrom": 10.959, "positions_angstrom": {"Ga": [[10.174, 3.38, 2.516], [8.32, 0.081, 6.835], [5.884, 8.052, 2.657], [2.62, 10.678, 10.624], [2.687, 9.684, 7.82], [9.167, 1.112, 4.338], [4.689, 5.211, 6.054]], "In": [[2.55, 1.112, 5.362], [4.913, 8.485, 10.444], [0.139, 0.546, 8.874], [8.496, 8.75, 9.127], [4.185, 4.798, 2.197], [1.929, 1.8, 1.607], [9.53, 2.774, 10.462], [7.486, 0.867, 1.823], [8.669, 9.026, 3.654], [5.774, 0.398, 9.116], [2.569, 7.23, 1.791], [10.563, 3.27, 6.264], [1.366, 4.688, 0.403], [10.342, 10.128, 1.069], [9.605, 5.34, 8.622], [5.849, 2.908, 4.479], [0.186, 6.449, 3.67], [6.819, 5.584, 10.142], [0.895, 7.785, 9.752], [4.851, 2.462, 0.22], [7.506, 3.076, 7.442], [3.115, 10.184, 2.5], [2.556, 2.535, 8.392], [2.175, 4.131, 4.53], [2.973, 8.441, 5.011], [7.566, 4.518, 2.411], [9.514, 6.707, 0.76], [5.978, 8.307, 7.249], [5.852, 10.636, 4.564], [1.817, 6.284, 7.041], [10.297, 8.563, 6.517]], "O": [[10.543, 2.596, 8.376], [6.809, 10.064, 6.274], [9.87, 8.281, 2.174], [9.654, 10.13, 7.893], [0.295, 2.948, 1.115], [1.779, 1.352, 10.054], [9.758, 0.675, 10.555], [2.043, 4.333, 9.415], [3.134, 3.394, 1.034], [1.414, 9.742, 9.324], [8.906, 4.736, 6.721], [9.684, 7.317, 4.911], [3.196, 6.418, 5.49], [4.108, 9.128, 6.718], [7.556, 5.963, 1.065], [9.372, 0.229, 2.607], [3.178, 8.946, 0.698], [7.204, 7.519, 3.937], [3.985, 10.101, 9.355], [9.374, 10.314, 5.207], [2.083, 0.469, 7.359], [10.924, 6.853, 8.034], [4.445, 1.98, 9.117], [4.255, 4.303, 4.391], [0.761, 6.784, 0.607], [4.584, 9.154, 3.657], [1.762, 2.887, 6.343], [8.912, 1.787, 6.162], [4.517, 6.75, 2.666], [5.363, 6.858, 9.142], [6.54, 9.354, 9.061], [7.303, 1.46, 3.915], [2.665, 7.173, 8.82], [8.015, 3.922, 9.303], [1.337, 10.716, 1.304], [6.05, 6.449, 6.302], [6.303, 8.342, 0.899], [10.028, 8.691, 10.504], [9.822, 5.215, 2.578], [7.418, 4.62, 4.419], [5.765, 3.372, 2.206], [7.407, 1.115, 8.131], [1.805, 5.207, 2.685], [5.217, 4.351, 10.259], [8.248, 7.772, 7.066], [6.929, 9.989, 2.876], [3.738, 0.662, 1.069], [1.44, 8.571, 6.623], [3.556, 4.82, 7.488], [10.265, 4.823, 10.541], [4.613, 1.246, 4.918], [8.596, 2.844, 1.556], [10.292, 2.618, 4.162], [3.342, 5.945, 0.365], [2.11, 2.249, 3.623], [8.464, 6.756, 9.68], [0.601, 5.179, 5.493], [5.83, 3.624, 6.452], [6.458, 1.118, 0.088], [1.593, 7.96, 3.44], [2.239, 10.349, 4.344]], "Sn": [[7.91, 6.287, 5.492], [3.76, 5.497, 9.393]]}}, "run_times": ["melt and quench on the learned potential PET-MAD-S 1.6 (with VASP's single points, to correct its pressure), 6 runs (101 atoms): 2,179 to 6,598 s each on 16 vCPUs (AMD EPYC, Intel Xeon).", "r²SCAN+rVV10 relaxation in VASP, 6 runs (101 atoms): 671 to 4,947 s each on 16 vCPUs (AMD EPYC, Intel Xeon).", "r²SCAN response to a field in VASP, 4 runs (101 atoms): 2,218 to 4,025 s each on 16 vCPUs (AMD EPYC).", "r²SCAN+rVV10 force constants in VASP, 4 runs (101 atoms): 2,040 to 2,564 s each on 16 vCPUs (AMD EPYC).", "r²SCAN+rVV10 elastic constants in VASP, 6 runs (101 atoms): 2,600 to 3,949 s each on 16 vCPUs (AMD EPYC, Intel Xeon).", "HSE06 levels in VASP, 4 runs (101 atoms): 262 to 386 s each on 16 vCPUs (AMD EPYC).", "r²SCAN optical spectrum in VASP, 4 runs (101 atoms): 1,193 to 2,217 s each on 16 vCPUs (AMD EPYC, Intel Xeon)."]}